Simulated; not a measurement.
{"formula": "YbSe", "space_group": "Fm-3m", "property": "relaxed structure and ground state", "method": {"name": "LDA", "program": "dft", "in_general": "The crystal is relaxed with density functional theory in a plane-wave PAW code, using LDA, the local density approximation, with spin. DFT starts from a learned potential's guess (PET-MAD or PET-OMat) where that lies near the starting structure, and from the starting structure too where the guess goes far. A few collinear magnetic orders are tried wherever a moment survives, and the relaxation keeps the starting symmetry unless such an order lowers it. All this is at 0 K, for perfectly ordered crystals, without zero-point energy, spin–orbit coupling, a Hubbard U or long-range dispersion forces.", "caveats": ["Its PAW files were made for PBE, and in tests two programs' LDA formation energies typically differed by 0.01 eV per atom, and by 0.02 in oxides."]}, "caution": "Some of these results are doubtful; see the notes after them.", "structure": {"cell": {"a": 5.65}, "sites": [["Yb", "4a", 0, 0, 0], ["Se", "4b", 0.5, 0.5, 0.5]], "relaxed_in": "LDA", "starting_structure": "a measured one from the Crystallography Open Database", "before_relaxation": {"space_group": "Fm-3m", "cell": {"a": 5.867}, "sites": [["Yb", "4a", 0, 0, 0], ["Se", "4b", 0.5, 0.5, 0.5]]}}, "values": {"volume_Å3_per_atom": 22.54, "density_g_per_cm3": 9.28, "formation_energy_eV_per_atom": -2.042, "band_gap_eV": 0.0, "magnetic_order": "none"}, "measured": ["Measured at an unlisted temperature: a = 5.867 Å (Wyckoff, Crystal Structures, volume 1, 1963; COD 9008774). The relaxed volume is 10.7% smaller."], "notes_on_the_results": {"notes": ["Relaxed YbSe: space group Fm-3m, 2 atoms in the primitive cell, 22.54 Å³ per atom, 9.28 g/cm³", "Neighbours: Yb has 6 Se at 2.82 Å [YbSe₆ octahedron]. Se has 6 Yb at 2.82 Å. The shortest Yb–Yb distance is 3.99 Å.", "Formation energy: −2.042 eV per atom, from fcc Yb (space group Fm-3m) and trigonal Se (space group P3_121).", "Magnetism: no moments. No lower state came from starting with parallel spins.", "Band gap (LDA): none, as the valence and conduction bands overlap, by at least 0.22 eV. The density of states at the Fermi level, averaged over about 0.1 eV, is 0.48 per eV per atom. But LDA puts ytterbium's filled 4f states too high, which often closes a gap. The electrons here nearly fill whole bands, so the real crystal may well be a semiconductor."], "on_the_method": {"caveats": ["The density of states at the Fermi level, averaged over about 0.1 eV, is 0.48 per eV per atom. But LDA puts ytterbium's filled 4f states too high, which often closes a gap."]}}, "run_times": {"this_calculation": ["LDA single point, 4 runs (2 atoms): from 1 s (11×11×11 k-mesh, light settings) to 3 s (11×11×11 k-mesh, spin-polarised, light settings) on 4 vCPUs (AMD EPYC), summing to 8 s.", "LDA relaxation, 2 runs (2 atoms): 5 s (17×17×17 k-mesh, 2 steps) and 9 s (12×12×12 k-mesh, 5 steps) on 4 vCPUs (AMD EPYC).", "LDA single point with band energies (2 atoms, 1,024 k-points, bands at 177 k-points): 2 s on 4 vCPUs (AMD EPYC).", "Together these used 96 vCPU-seconds."]}}